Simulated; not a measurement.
{"formula": "BaPtGe2", "space_group": "Cmcm", "property": "electric field gradients and quadrupole couplings", "method": {"name": "r²SCAN", "program": "dft", "known_error": "These runs use's own PAW data, which differ from the ground state's."}, "notes": ["The gradients are for atoms at rest. Vzz is the tensor's principal value of largest size. A coupling is the size of eQVzz/h, for the isotope's tabulated quadrupole moment Q (Stone, IAEA, INDC(NDS)-0833, 2021).", "Spin–orbit coupling is left out, which can move the gradients at and beside Pt. In our tests it moved some heavy elements' by next to nothing, and Bi's in Bi₂Se₃ by over half.", "We haven't compared a gradient at Pt with measurement, so the known error doesn't cover it."], "caution": "Some of these results are doubtful; see the notes after them.", "values": {"sites": {"Ba": {"Vzz_1e21_V_per_m2": 10.3, "asymmetry": 0.86, "isotope": "137Ba", "quadrupole_coupling_size_MHz": 59.1, "highest_NQR_line_MHz": 33.0}, "Pt": {"Vzz_1e21_V_per_m2": 13.6, "asymmetry": 0.66, "Vzz_axis": "along b"}, "Ge": {"Vzz_1e21_V_per_m2": 5.33, "asymmetry": 0.34, "isotope": "73Ge", "quadrupole_coupling_size_MHz": 25.2, "highest_NQR_line_MHz": 4.17}}}, "structure": {"cell": {"a": 4.195, "b": 12.59, "c": 7.106}, "sites": [["Ba", "4c", 0, 0.0598, 0.25], ["Pt", "4c", 0, 0.7853, 0.25], ["Ge", "8f", 0, 0.3307, 0.0547]], "relaxed_in": "r²SCAN", "starting_structure": "a calculated one from the Alexandria database"}, "ground_state": {"method": "r²SCAN", "program": "dft", "energy_above_hull_meV_per_atom": 54, "magnetic_order": "none"}, "notes_on_the_results": {"notes": ["By Löwdin's projections in the DFT code, Pt's d orbitals hold 8.96 electrons, and dxy + dx²−y² − (dxz + dyz)/2 − dz² is −0.17, with z along the axis of Vzz. These counts move charge from anions to cations, so they compare only between sites with like neighbours, and to about 0.03 electron. A positive imbalance makes Vzz more positive, but uneven p orbitals, which aren't counted, often outweigh it.", "The gradient at Pt is what is left of large parts that cancel.", "At Ba and Ge, a coarser mesh of k-points may change the gradient by up to a quarter, or by 0.04 × 10²¹ V/m² where it is small.", "Where the asymmetry is near 1, Vzz's sign and axis say little.", "The remaining notes are on the crystal's structure and ground state.", "Another structure of this formula, one from Alexandria in space group Cmcm too but with its atoms arranged differently, lies 14 meV per atom below the crystal."]}, "run_times": {"this_property": ["r²SCAN single point with electric field gradients (8 atoms, 2,100 k-points): 92 s on 4 vCPUs (Intel Xeon).", "r²SCAN single point with electric field gradients on a coarser k-mesh as a check (8 atoms, 1,050 k-points): 58 s on 4 vCPUs (Intel Xeon).", "r²SCAN single point (8 atoms, 480 k-points): 61 s on 4 vCPUs (Intel Xeon).", "Together these used 14 vCPU-minutes."]}}